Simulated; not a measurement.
{"formula": "Cs2WO4", "space_group": "Pnma", "property": "lattice thermal conductivity", "of": {"temperature_K": 600}, "method": {"name": "the phonons' Boltzmann equation by relaxation times, with three-phonon and isotope scattering, and wave-like tunnelling between branches, on forces from r²SCAN", "program": "The DFT code and phono3py 4.13, with our own scripts for the force constants", "known_error": "In our tests near 300 K, some in PBEsol, crystals that were too anharmonic for this method or had imaginary modes came out at 0.3 to 4 times the measured value."}, "notes": ["The crystal is taken as perfectly ordered, and any mixing of its elements on one kind of site, as in a solid solution, would usually lower the conductivity, and greatly if their masses differ widely.", "An element's sites are numbered in the order in which the structure lists them.", "Wavevectors q are in the reciprocal axes of the conventional cell.", "The values leave out spin–orbit coupling.", "The remaining notes are on the crystal's structure and ground state.", "In a wide-gap oxide of Ti, V, Nb, Ta, Mo or W, the gap in r²SCAN is typically 0 to 15% below the measured edge of absorption, by our tests."], "caution": "Some of these results are doubtful; see the notes after them.", "values": {"conductivity_W_per_m_K": null}, "structure": {"cell": {"a": 8.555, "b": 6.575, "c": 11.686}, "sites": [["Cs", "4c", 0.0084, 0.25, 0.208], ["Cs", "4c", 0.3298, 0.25, 0.9163], ["W", "4c", 0.2767, 0.25, 0.5784], ["O", "4c", 0.2056, 0.25, 0.4348], ["O", "4c", 0.4845, 0.25, 0.5792], ["O", "8d", 0.2056, 0.0281, 0.6489]], "relaxed_in": "r²SCAN", "starting_structure": "a calculated one from the Materials Project"}, "ground_state": {"method": "r²SCAN", "program": "dft", "energy_above_hull_meV_per_atom": 0, "magnetic_order": "none"}, "notes_on_the_results": {"notes": ["The conductivity isn't settled, since the fitted force constants give imaginary phonons, among them one of 3i cm⁻¹ at q = (0, 0, 1/3) (in the Brillouin zone of Pnma), moving the atoms mostly along b, with 48% of its kinetic energy on Cs (25% on Cs2 and 24% on Cs1), 34% on W and 18% on O, which may be the fit's error or a real instability.", "With the imaginary modes simply left out, phono3py gives 0.34 W/(m K) at 600 K, as a mean over directions, with principal values from 0.27 to 0.38. That is by relaxation times and tunnelling, and without four-phonon scattering. It may be far off, and counts as no value. In our test in DFT, five real crystals with modes of up to 110i cm⁻¹ came out at 0.3 to 1.9 times their measured conductivities.", "In its harmonic spectrum, by frozen waves, a mode at Γ or on the zone's boundary is too soft, beside the calculation's noise, to be sure of its frequency or that it's real."]}, "run_times": {"this_property": ["Drawing of randomly displaced supercells: 2 s on 4 vCPUs (Intel Xeon).", "r²SCAN single point, 54 runs: from 9 s (84 atoms, 2 k-points) to 41 s (140 atoms, 4 k-points) on 16 vCPUs (AMD EPYC), summing to 17 min.", "r²SCAN DFPT permittivity and Born charges with their ground state (28 atoms, 18 k-points, further k-points of its own for the field's response): 29 s on 16 vCPUs (AMD EPYC).", "phono3py, harmonic phonons, after a fit of force constants to given forces (28 atoms, 175 q-points): 1.7 min on 16 vCPUs (Intel Xeon).", "phono3py, phonon Boltzmann transport by relaxation times with three-phonon scattering, after a fit of force constants to given forces (28 atoms, 175 q-points): 2.7 min on 16 vCPUs (AMD EPYC).", "Together these used 5.8 vCPU-hours."]}}